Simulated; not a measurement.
{"series": "added HCl (1/8 for each (1×1) cell), on bare (100) faces of the class: group IV", "what_changes": "the material, and with it the slab's cell and thickness", "about": "These values are gathered from the members' own records, and the series may have further members that aren't given here. A pair of members is compared in the methods that have both. The methods disagree on it if two put it in opposite orders, each by more than any stated margin, and it's otherwise too close to tell if one is within that margin. Signs are counted likewise. A percentage is null where the mean size is within the margin. Agreement between methods doesn't show that they're right.", "quantities": [{"quantity": "the mean energy of HCl(g) → HCl(surface, split or whole), in eV", "methods_and_checks": ["r²SCAN+rVV10, on the lowest structures that a search on learned potentials and DFT's relaxations found. A mean or a change counts from the starting surface. RPBE, rev-vdW-DF2 and HSE06 are single points on the r²SCAN+rVV10 structures and lattice, and of those only rev-vdW-DF2 has dispersion. The cell keeps the untreated lattice, so a modified layer can be strained. Energies have no zero-point, thermal or spin–orbit terms, and none is a barrier. Against measurements, r²SCAN+rVV10 overbound atoms on metals by a mean 12% of their bonds (28% for halogens), where RPBE erred by 5%, and its shifts of levels were off by 38%. Both missed our marks. No binding energy was checked on a semiconductor."], "members": [{"member": "bare Ge(100), with buckled dimers (p(2×2)), at 0.8 per nm²", "note": "The added atoms lie on the surface, and break none of its back bonds. Still whole: 0 of the 1 HCl.", "r²SCAN+rVV10": -1.95, "RPBE": -1.32, "rev-vdW-DF2": -1.61, "HSE06": -1.75}, {"member": "bare Si(100), with buckled dimers (p(2×2)), at 0.8 per nm²", "note": "The added atoms lie on the surface, and break none of its back bonds. Still whole: 0 of the 1 HCl.", "r²SCAN+rVV10": -2.93, "RPBE": -2.32, "rev-vdW-DF2": -2.66, "HSE06": -2.75}, {"member": "bare Si₀.₅Ge₀.₅(100), with buckled dimers (p(2×2)), at 0.8 per nm²", "note": "The added atoms lie on the surface, and break none of its back bonds. Still whole: 0 of the 1 HCl.", "r²SCAN+rVV10": -2.45, "RPBE": -1.76, "rev-vdW-DF2": -2.09, "HSE06": -2.26}], "agreement": {"margin": 0.03, "all methods": {"on_each_member's_sign": {"agree": 3, "disagree": 0}, "on_each_pair's_order": {"agree": 3, "disagree": 0}}, "RPBE against r²SCAN+rVV10": {"on_each_member's_sign": {"agree": 3, "disagree": 0}, "on_each_pair's_order": {"agree": 3, "disagree": 0}, "mean_difference": 0.643, "mean_absolute_difference_as_percent_of_the_mean_size": 26.3, "mean_absolute_difference_in_changes_between_members_as_percent_of_their_mean_size": 8.2}, "rev-vdW-DF2 against r²SCAN+rVV10": {"on_each_member's_sign": {"agree": 3, "disagree": 0}, "on_each_pair's_order": {"agree": 3, "disagree": 0}, "mean_difference": 0.323, "mean_absolute_difference_as_percent_of_the_mean_size": 13.2, "mean_absolute_difference_in_changes_between_members_as_percent_of_their_mean_size": 9.2}, "HSE06 against r²SCAN+rVV10": {"on_each_member's_sign": {"agree": 3, "disagree": 0}, "on_each_pair's_order": {"agree": 3, "disagree": 0}, "mean_difference": 0.19, "mean_absolute_difference_as_percent_of_the_mean_size": 7.8, "mean_absolute_difference_in_changes_between_members_as_percent_of_their_mean_size": 2.0}}}, {"quantity": "the rise of the vacuum level over the slab's inside, in eV", "methods_and_checks": ["r²SCAN+rVV10, on the lowest structures that a search on learned potentials and DFT's relaxations found. A mean or a change counts from the starting surface. RPBE, rev-vdW-DF2 and HSE06 are single points on the r²SCAN+rVV10 structures and lattice, and of those only rev-vdW-DF2 has dispersion. The cell keeps the untreated lattice, so a modified layer can be strained. Energies have no zero-point, thermal or spin–orbit terms, and none is a barrier. Against measurements, r²SCAN+rVV10 overbound atoms on metals by a mean 12% of their bonds (28% for halogens), where RPBE erred by 5%, and its shifts of levels were off by 38%. Both missed our marks. No binding energy was checked on a semiconductor."], "members": [{"member": "bare Ge(100), with buckled dimers (p(2×2)), at 0.8 per nm²", "r²SCAN+rVV10": 0.25, "RPBE": 0.27, "rev-vdW-DF2": 0.28, "HSE06": 0.28}, {"member": "bare Si(100), with buckled dimers (p(2×2)), at 0.8 per nm²", "r²SCAN+rVV10": 0.07, "RPBE": 0.09, "rev-vdW-DF2": 0.09, "HSE06": 0.09}, {"member": "bare Si₀.₅Ge₀.₅(100), with buckled dimers (p(2×2)), at 0.8 per nm²", "r²SCAN+rVV10": 0.09, "RPBE": 0.12, "rev-vdW-DF2": 0.11, "HSE06": 0.12}], "agreement": {"margin": 0.03, "all methods": {"on_each_member's_sign": {"agree": 3, "disagree": 0}, "on_each_pair's_order": {"agree": 2, "disagree": 0, "too_close_to_tell": 1}}, "RPBE against r²SCAN+rVV10": {"on_each_member's_sign": {"agree": 3, "disagree": 0}, "on_each_pair's_order": {"agree": 2, "disagree": 0, "too_close_to_tell": 1}, "mean_difference": 0.0233, "mean_absolute_difference_as_percent_of_the_mean_size": 17.1, "mean_absolute_difference_in_changes_between_members_as_percent_of_their_mean_size": 5.6}, "rev-vdW-DF2 against r²SCAN+rVV10": {"on_each_member's_sign": {"agree": 3, "disagree": 0}, "on_each_pair's_order": {"agree": 2, "disagree": 0, "too_close_to_tell": 1}, "mean_difference": 0.0233, "mean_absolute_difference_as_percent_of_the_mean_size": 17.1, "mean_absolute_difference_in_changes_between_members_as_percent_of_their_mean_size": 5.6}, "HSE06 against r²SCAN+rVV10": {"on_each_member's_sign": {"agree": 3, "disagree": 0}, "on_each_pair's_order": {"agree": 2, "disagree": 0, "too_close_to_tell": 1}, "mean_difference": 0.0267, "mean_absolute_difference_as_percent_of_the_mean_size": 19.5, "mean_absolute_difference_in_changes_between_members_as_percent_of_their_mean_size": 5.6}}}]}